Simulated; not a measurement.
{"formula": "Ba3Pd4Au4", "space_group": "I-43m", "property": "orbital make-up of the electronic states", "method": {"name": "r²SCAN, with Löwdin's projections of the states", "program": "our DFT code", "known_error": "In our tests on 61 crystals, our DFT code and VASP agreed within 0.05 eV on a centre and 1 point on a share nine times in ten, but another choice of orbitals often changes a share by 10 to 60% of itself, and typically moves a centre by 0.1 eV, or by 0.3 for an early metal's d and 0.7 for a metal's p."}, "notes": ["Our DFT code projects the states on free atoms' orbitals, made orthogonal by Löwdin's method, and our own script averages over energy, so counts and shares are approximate.", "A shell's centre is the mean energy of the middle 80% of its filled states, over all its element's atoms, and its marks are the means around their 10% and 90% points. Its count includes its share of the bonds, so a formally empty shell has one too.", "Energies are from the Fermi level, and states are counted down to −12 eV, or −17 for Ba 5p. A shell may have gaps between its marks, so its centre is a mean and needn't be a level. Weight in a distant band can pull a mark far out, and the centre too.", "Densities of states are of both spins, and are converged to about 5%, except beside narrow peaks and in dips. Those at the Fermi level are averaged over about 0.1 eV, so beside a steep edge they take in its tail.", "The empty d shell of Ba is projected on for the shares, and not for the counts.", "The d shell of Ba is wide enough to take in part of the neighbours' states, so its weight at the Fermi level can be too high.", "These states are calculated without spin–orbit coupling, which would split Au 5d and Ba 5p."], "caution": "Some of these results are doubtful; see the notes after them.", "values": {"filled_shells": {"Ba 5p": {"electrons_per_atom": 6.0, "centre_eV": -13.87, "lower_mark_eV": -14.2, "upper_mark_eV": -13.7}, "Pd 4d": {"electrons_per_atom": 9.5, "centre_eV": -2.21, "lower_mark_eV": -4.6, "upper_mark_eV": -0.8}, "Au 5d": {"electrons_per_atom": 9.8, "centre_eV": -4.02, "lower_mark_eV": -4.9, "upper_mark_eV": -2.2}}, "states_at_the_fermi_level_per_eV_per_atom": 0.15, "mean_states_per_eV_per_atom_in_ranges_from_the_fermi_level": {"−1.5 to 0 eV": 1.06, "−0.3 to 0 eV": 0.27, "0 to 0.3 eV": 0.072, "0 to 1.5 eV": 0.4}, "shares_at_the_fermi_level_percent": {"Ba 5d": 23, "Pd 4d": 18, "Au 5d": 7, "the rest": 52}, "states_at_the_fermi_level_per_eV_per_atom_of_its_element": {"Ba 5d": 0.12, "Pd 4d": 0.073, "Au 5d": 0.028}}, "structure": {"cell": {"a": 8.216}, "sites": [["Ba", "6b", 0, 0.5, 0.5], ["Pd", "8c", 0.1187, 0.1187, 0.1187], ["Au", "8c", 0.3019, 0.3019, 0.3019]], "relaxed_in": "r²SCAN", "starting_structure": "a calculated one from the Alexandria database"}, "ground_state": {"method": "r²SCAN", "program": "our DFT code", "energy_above_hull_meV_per_atom": 62, "magnetic_order": "none"}, "notes_on_the_results": {"notes": ["Within 1.5 eV of the Fermi level the density of states, per eV and atom and averaged over about 0.1 eV, is highest (1.86) at the lower end of that range. Within 1.5 eV of the Fermi level it is lowest (0.056) at +0.20 eV.", "The rest of the states lies in shells that aren't named, such as most elements' outer s, or in no orbital, as between the atoms. At the Fermi level it is so large that the named shells are a poor description. Most metals' empty p shells aren't projected on, so their neighbours' counts and shares take in part of that weight."]}, "run_times": {"this_property": ["Our DFT code, r²SCAN single point with density of states, 2 runs (11 atoms, 6×6×6 k-mesh, 12×12×12 k-mesh for the density of states): 34 to 40 s each on 16 vCPUs (Intel Xeon).", "Of these, the runs added for the analysis of the shells (methods run: r²SCAN) used 9.1 vCPU-minutes.", "Of these, the runs added for the analysis of the Fermi level (methods run: r²SCAN) used 11 vCPU-minutes.", "A calculation may also rest on runs that weren't added for it."]}}